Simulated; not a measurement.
{"formula": "LaYO2Br2", "space_group": "P4mm", "property": "refractive index and optical absorption", "method": {"name": "r²SCAN+rVV10 by independent particles, moved to HSE06's gap, without excitons, local fields, phonons or spin–orbit coupling", "program": "dft", "known_error": "In our tests on 54 crystals with direct gaps over 1.2 eV, it missed the refractive index measured below the gap by 3% on average, while Abbe numbers were about a quarter too high, and absorption near the edge was often only half the measured."}, "notes": ["Local fields would lower the index and the absorption most for light polarised perpendicular to its layers. In our tests on four layered semiconductors, that index less the one within the layers was 0.2 to 0.6 too high, so a large birefringence may be half the real one, and a small one many times too small or of the wrong sign. r²SCAN+rVV10 misplaces the f levels of La, so the transitions from or to them are unreliable.", "The remaining notes are on the crystal's structure and ground state.", "The gap in r²SCAN+rVV10 is typically 20 to 30% too narrow, by our tests."], "caution": "Some of these results are doubtful; see the notes after them.", "values": {"refractive_index_at_long_wavelengths": 2.01, "electronic_permittivity": 4.04, "refractive_index_at_589_nm": 2.05, "refractive_index_at_589_nm_by_polarisation": {"across c": 2.07, "along c": 2.0}, "birefringence_at_long_wavelengths": 0.065, "birefringence_at_589_nm": 0.069, "abbe_number": 37, "onset_of_direct_absorption_at_1_per_μm_eV": 5.74, "onset_above_band_gap_eV": 0.39, "onset_of_direct_absorption_at_10_per_μm_eV": 6.36, "direct_absorption_at_589_nm_per_μm": 0, "efficiency_of_an_ideal_solar_cell_0.5_μm_thick_by_direct_absorption_percent": 0.0}, "structure": {"cell": {"a": 3.977, "c": 7.861}, "sites": [["La", "1a", 0, 0, 0], ["Y", "1b", 0.5, 0.5, 0.297], ["O", "2c", 0.5, 0, 0.1625], ["Br", "1a", 0, 0, 0.5016], ["Br", "1b", 0.5, 0.5, 0.8022]], "relaxed_in": "r²SCAN+rVV10", "starting_structure": "a calculated one from the Open Quantum Materials Database"}, "ground_state": {"method": "r²SCAN+rVV10", "program": "dft", "energy_above_hull_meV_per_atom": 28, "magnetic_order": "none"}, "notes_on_the_results": {"notes": ["Every transition is moved up by 1.00 eV, which makes the least direct gap 5.35 eV, as in HSE06. That is also its band gap.", "The transition across r²SCAN+rVV10's least direct gap, at Γ, is forbidden or nearly so: its Kane energy 2|p|²/m is under 0.01 eV. The first transition at that point whose mean Kane energy is 1 eV or more lies 0.40 eV higher.", "Direct absorption that is under 1 per μm, but can still matter in a thick piece, begins at the least direct gap of 5.35 eV.", "Some polarisation reaches 1 per μm at 5.69 eV, and at 5.79 eV all of them do, a spread of 0.11 eV. By axis, it is first reached at 5.69 eV across c and 5.79 eV along c.", "Up to 12 eV, the mean ε₂, smoothed by 0.1 eV, has peaks of 6.1 at 7.2 eV, 6.9 at 9.0 eV and 6.4 at 9.9 eV.", "Spin–orbit coupling, which is left out, narrows the least direct gap by 0.14 eV, and may move the onsets by as much.", "The onsets share the error of HSE06's gap. In our tests on crystals other than halides to which it gave 4 to 6 eV, HSE06 missed 14 measured band gaps by 0.4 eV on average, nearly always too narrow, and 28 edges of absorption by as much, either way."]}, "run_times": {"this_property": ["HSE06 single point with band energies (6 atoms, 75 k-points, bands at 6 k-points): 11 s on 16 vCPUs (Intel Xeon).", "r²SCAN+rVV10 single point with independent-particle optics (6 atoms, 128 k-points, 66 bands, k·p interpolation between the k-points): 21 s on 4 vCPUs (Intel Xeon).", "r²SCAN+rVV10 single point with independent-particle optics (6 atoms, 128 k-points, 1 k-point for the optics, 31 empty bands): 17 s on 4 vCPUs (Intel Xeon).", "Together these used 5.5 vCPU-minutes."]}}